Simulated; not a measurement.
{"formula": "AgMg2PuO6", "space_group": "R3", "property": "band gap", "method": {"name": "HSE06, without phonons or spin–orbit coupling", "program": "dft", "known_error": "We have no test on such magnets, and in our tests on four magnetic dioxides of actinides HSE06 missed the measured gap by 0.3 eV on average."}, "notes": ["Whether the gap is direct is judged in the zone of the magnetic cell, which is twice as large as the crystal's primitive cell and folds its bands.", "Spin–orbit coupling, which is left out, splits a partly filled f shell, and may change this gap markedly.", "The remaining notes are on the crystal's structure and ground state.", "A partly filled 5f shell has several states in r²SCAN, and a calculation can end in one that is up to 0.1 eV per atom above the lowest, with another gap and another ranking of the magnetic orders.", "r²SCAN puts the filled 5f levels of plutonium too high and the empty ones too low, so the real gap may be much wider than r²SCAN's, as it was by 1.5 to 2 eV in our tests of three dioxides.", "r²SCAN can choose the wrong magnetic order, or give one to a crystal that really has none."], "caution": "The crystal's structure or ground state is in some doubt; see the notes after the results.", "values": {"band_gap_eV": 1.81, "gap_type": "indirect", "least_direct_gap_eV": 2.01, "band_gap_with_spin_orbit_eV": null}, "structure": {"cell": {"a": 5.382, "c": 14.642}, "sites": [["Ag", "3a", 0, 0, 0], ["Mg", "3a", 0, 0, 0.2056], ["Mg", "3a", 0, 0, 0.7244], ["Pu", "3a", 0, 0, 0.521], ["O", "9b", 0.0056, 0.3325, 0.1199], ["O", "9b", 0.0713, 0.7094, 0.2751]], "relaxed_in": "r²SCAN", "starting_structure": "a calculated one from the Alexandria database"}, "ground_state": {"method": "r²SCAN", "program": "dft", "energy_above_hull_meV_per_atom": 73, "band_gap_eV": 0.97, "band_gap_with_spin_orbit_eV": 0.82, "magnetic_order": "antiferromagnetic", "kind_of_order_is_decided_in_this_method": false}, "notes_on_the_results": {"notes": ["HSE06 with spin–orbit coupling isn't set up here for magnets. The change that the coupling makes in r²SCAN would leave a gap of 1.66 eV, but what it does to this partly filled shell there needn't hold in HSE06.", "The remaining notes are on the crystal's structure and ground state.", "The ground state's moments on plutonium are the spins alone, without the orbital moments that spin–orbit coupling brings. The real moments on plutonium, and their order, may be quite different, or they may vanish.", "The magnetic order is undecided, since the lowest states are too close to rank with confidence.", "The gap depends on the order: in r²SCAN and on the same k-points, another state, with a net moment of 1.0 μB per formula unit, has a gap that is 0.13 eV narrower."]}, "run_times": {"this_property": ["HSE06 single point with band energies, 2 runs (20 atoms, 32 k-points, bands at 3 k-points, spin-polarised): 3.7 to 6.7 min each on 16 vCPUs (Intel Xeon).", "PBEsol+U single point, 2 runs (20 atoms, 16 k-points, spin-polarised): 17 to 31 s each on 4 vCPUs (Intel Xeon).", "PBEsol+U search for the lowest filling of the orbitals (20 atoms, 16 k-points, spin-polarised, light settings): 21 s on 4 vCPUs (Intel Xeon).", "Together these used 2.9 vCPU-hours."]}}